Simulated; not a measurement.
{"formula": "VFeCoSn", "space_group": "F-43m", "property": "Mössbauer parameters", "of": {"nucleus": "119Sn"}, "method": {"name": "r²SCAN", "program": "dft", "known_error": "In our tests its isomer shifts missed 27 measured ones by 0.12 mm/s on average, and its splittings were typically a quarter off, and too large for tin(II)."}, "notes": ["The parameters are for atoms at rest. Velocities are for the γ ray of 23.87 keV.", "The hyperfine field rests on the calculated magnetic order, leaves out its orbital and dipolar parts, and isn't given as a value. At Sb in Pd₂MnSb it was 15% too large (Phys. Rev. C 13, OSTI 7362589).", "The isomer shift is against CaSnO₃ or SnO₂, from the density at the nucleus by a straight line that is fitted to the measured shifts of 27 sites. How well it ranks similar crystals hasn't been tested.", "The values leave out spin–orbit coupling.", "The remaining notes are on the crystal's structure and ground state.", "r²SCAN puts the magnetic metals Cr, Fe and Co too low in energy beside many of their compounds, so one that has been made can seem unstable, most of all where that element is among its competing phases. r²SCAN puts grey tin, the reference for Sn, about 0.1 eV per atom too far below white tin, the metal (against the real difference in Mehl et al., arXiv:2010.07168). So a metal's formation energy can be about 0.1 eV too high for each Sn atom, as our fit to measured intermetallics also finds, with a wide scatter. That changes its energy above the hull only where elemental Sn is a competing phase.", "r²SCAN can give a metal moments that are too large, or that the real one lacks, and can choose the wrong order."], "caution": "The crystal's structure or ground state is in some doubt; see the notes after the results.", "structure": {"cell": {"a": 5.997}, "sites": [["V", "4a", 0, 0, 0], ["Fe", "4c", 0.25, 0.25, 0.25], ["Co", "4d", 0.75, 0.75, 0.75], ["Sn", "4b", 0.5, 0.5, 0.5]], "relaxed_in": "r²SCAN", "starting_structure": "a calculated one from the Alexandria database"}, "values": {"sites": {"Sn": {"isomer_shift_mm_per_s": 1.16, "quadrupole_splitting_mm_per_s": 0, "contact_hyperfine_field_T": null}}}, "ground_state": {"method": "r²SCAN", "program": "dft", "energy_above_hull_meV_per_atom": 186, "magnetic_order": "ferrimagnetic", "kind_of_order_is_decided_in_this_method": false}, "notes_on_the_results": {"notes": ["At Sn the calculation gives a contact hyperfine field of +14.6 T, counted as positive along the crystal's net spin moment.", "By Löwdin's projections, Sn's valence shell holds 1.34 s and 3.38 p electrons. These counts move charge from anions to cations, so they compare only between sites with like neighbours, and to about 0.03 electron. In a few test crystals an s electron was worth about +3.6 mm/s of shift, and a p electron −0.4.", "The remaining notes are on the crystal's structure and ground state.", "The magnetic order is undecided, since the lowest states are too close to rank with confidence."]}, "run_times": {"this_property": ["r²SCAN single point with electric field gradients (4 atoms, 26×26×26 k-mesh, spin-polarised): 71 s on 16 vCPUs (AMD EPYC).", "r²SCAN single point with electric field gradients (4 atoms, 19×19×19 k-mesh, spin-polarised): 1.8 min on 4 vCPUs (AMD EPYC).", "r²SCAN single point (4 atoms, 16×16×16 k-mesh, spin-polarised): 55 s on 4 vCPUs (AMD EPYC).", "Together these used 30 vCPU-minutes."]}}